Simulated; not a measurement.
{"formula": "U(BH4)4", "space_group": "Cmcm", "property": "refractive index and optical absorption", "method": {"name": "r²SCAN+rVV10 by independent particles, moved to HSE06's gap, without excitons, local fields, phonons or spin–orbit coupling", "program": "dft", "known_error": "We have no test on magnets, and in our tests on 54 other crystals with direct gaps over 1.2 eV, it missed the refractive index measured below the gap by 3% on average."}, "notes": ["Spin–orbit coupling, which is left out, splits a partly filled f shell, and may change the gap and this spectrum markedly.", "The onsets share the error of HSE06's gap. We have no test on such magnets, and in our tests on four magnetic dioxides of actinides HSE06 missed the measured gap by 0.3 eV on average.", "The remaining notes are on the crystal's structure and ground state.", "A real form can lie above another if it is made at high pressure or temperature. DFT can also misrank two forms, as r²SCAN puts rutile above anatase, and hcp Co above bcc.", "A partly filled 5f shell has several states in r²SCAN, and a calculation can end in one that is up to 0.1 eV per atom above the lowest, with another gap and another ranking of the magnetic orders.", "The ground state's moments on uranium are the spins alone, without the orbital moments that spin–orbit coupling brings. The real moments on uranium, and their order, may be quite different, or they may vanish.", "r²SCAN puts the filled 5f levels of uranium too high and the empty ones too low, so the real gap may be much wider than r²SCAN's.", "r²SCAN+rVV10 can choose the wrong magnetic order, or give one to a crystal that really has none."], "caution": "The crystal's structure or ground state is in some doubt; see the notes after the results.", "values": {"refractive_index_at_long_wavelengths": 1.77, "electronic_permittivity": 3.14, "refractive_index_at_589_nm": 1.82, "refractive_index_at_589_nm_by_polarisation": {"along a": 1.79, "along b": 1.85, "along c": 1.81}, "birefringence_at_long_wavelengths": 0.042, "birefringence_at_589_nm": 0.055, "abbe_number": 19, "onset_of_direct_absorption_at_1_per_μm_eV": 3.1, "onset_above_band_gap_eV": 0.05, "onset_of_direct_absorption_at_10_per_μm_eV": 3.24, "direct_absorption_at_589_nm_per_μm": 0, "efficiency_of_an_ideal_solar_cell_0.5_μm_thick_by_direct_absorption_percent": 2.9}, "structure": {"cell": {"a": 7.883, "b": 7.794, "c": 11.596}, "sites": [["U", "4c", 0, 0.1954, 0.25], ["B", "8f", 0, 0.2648, 0.0392], ["B", "8g", 0.2135, 0.9046, 0.25], ["H", "8f", 0, 0.3014, 0.5606], ["H", "8f", 0, 0.3913, 0.104], ["H", "8g", 0.1375, 0.4531, 0.25], ["H", "8g", 0.2024, 0.7474, 0.25], ["H", "16h", 0.1266, 0.182, 0.0707], ["H", "16h", 0.1475, 0.0405, 0.662]], "relaxed_in": "r²SCAN+rVV10", "starting_structure": "a calculated one from the Materials Project"}, "ground_state": {"method": "r²SCAN+rVV10", "program": "dft", "energy_above_hull_meV_per_atom": 7, "magnetic_order": "ferromagnetic", "kind_of_order_is_decided_in_this_method": false}, "notes_on_the_results": {"notes": ["Every transition is moved up by 2.07 eV, which makes the least direct gap 3.07 eV, as in HSE06. That is also its band gap, to within 0.02 eV.", "The transition across r²SCAN+rVV10's least direct gap, at Γ, is forbidden or nearly so: its Kane energy 2|p|²/m is under 0.01 eV. No transition at that point up to 3.0 eV higher has a mean Kane energy of 1 eV.", "Some polarisation reaches 1 per μm at 3.08 eV, and at 3.23 eV all of them do, a spread of 0.15 eV. By axis, it is first reached at 3.17 eV along a, 3.08 eV along b and 3.23 eV along c.", "Up to 10 eV, the mean ε₂, smoothed, has peaks of 1.0 at 3.3 eV, 0.21 at 4.4 eV, 1.5 at 5.5 eV and 2.4 at 6.5 eV.", "Sunlight (AM1.5G) offers 1.6 mA/cm² above the band gap of 3.05 eV, of which a film 500 nm thick on a mirror, with no reflection at its front, absorbs 1.1. With only the radiative loss of a perfect absorber with that gap, a film's efficiency would be 2.9%. That is as uncertain as the absorption near the edge.", "The shift exceeds the gap that it corrects, so the strength of the absorption near the edge is uncertain. Where that absorption is strong, the index is uncertain too, even at long wavelengths. In a magnet one shift for all transitions is crude, and those within an ion's own shell, which colour many such crystals, are missing. Local fields would lower the index and the absorption most for light polarised perpendicular to its layers. In our tests on four layered semiconductors, that index less the one within the layers was 0.2 to 0.6 too high, so a large birefringence may be half the real one, and a small one many times too small or of the wrong sign. With uranium, spin–orbit coupling could lower the edge by anything from almost nothing to about 1.2 eV, depending on which states form it. If p, d or f levels of uranium form a band edge, spin–orbit coupling mixes them, which can brighten a weak or forbidden transition, though not one that parity forbids, and can shrink the spread between polarisations. r²SCAN+rVV10 misplaces the f levels of uranium, so the transitions from or to them are unreliable.", "The remaining notes are on the crystal's structure and ground state.", "The crystal lies 7 meV per atom above another structure of this formula, one from the Materials Project in space group P4_32_12.", "The magnetic order is undecided, since the lowest states are too close to rank with confidence."]}, "run_times": {"this_property": ["HSE06 single point with band energies, 2 runs (42 atoms, 18 k-points, bands at 5 k-points, spin-polarised): 2.7 to 5.1 min each on 16 vCPUs (AMD EPYC).", "PBEsol+U single point, 2 runs (42 atoms, 8 k-points, spin-polarised): 11 to 12 s each on 4 vCPUs (AMD EPYC).", "PBEsol+U search for the lowest filling of the orbitals (42 atoms, 8 k-points, spin-polarised, light settings): 33 s on 4 vCPUs (AMD EPYC).", "r²SCAN+rVV10 single point with independent-particle optics, 2 runs (42 atoms, 100 k-points, spin-polarised): 38 s (1 k-point for the optics, 74 empty bands) and 6.3 min (117 empty bands) on 16 vCPUs (AMD EPYC).", "Together these used 4.0 vCPU-hours."]}}